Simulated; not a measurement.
{"formula": "PaON", "space_group": "Pnma", "property": "Bader charges", "method": {"name": "r²SCAN, with Bader's analysis of the density", "program": "our DFT code", "known_error": "In our tests on over 100 crystals, our DFT code's and VASP's mean charges of an element differed by 0.01 e in the median, and by about 0.3 e at most, in perchlorates, where our DFT code's match a calculation with all the electrons."}, "notes": ["A Bader charge is not an oxidation state: in a salt it's usually smaller, and in an alloy it also counts how the atoms share the space.", "Our own script averages the atoms' charges, and gives any maximum of the density on a bond between two like atoms of a non-metal or metalloid to those atoms.", "The values leave out spin–orbit coupling.", "The remaining notes are on the crystal's structure and ground state.", "Few compounds of Pa have been made, so a missing competing phase is likelier than usual.", "Where empty 5f levels set the gap, that in r²SCAN can be far narrower than a hybrid functional's, and we haven't tested it against measurement."], "structure": {"cell": {"a": 7.622, "b": 3.822, "c": 5.416}, "sites": [["Pa", "4c", 0.1259, 0.25, 0.2366], ["O", "4c", 0.3818, 0.25, 0.9865], ["N", "4c", 0.3702, 0.25, 0.4864]], "relaxed_in": "r²SCAN", "starting_structure": "a calculated one from the Alexandria database"}, "values": {"mean_charges_e": {"Pa": 2.79, "O": -1.26, "N": -1.52}, "mean_basin_volumes_Å3": {"Pa": 15.3, "O": 11.4, "N": 12.8}}, "ground_state": {"method": "r²SCAN", "program": "our DFT code", "energy_above_hull_meV_per_atom": 0, "magnetic_order": "none"}, "run_times": {"this_property": ["Our DFT code, r²SCAN single point with Bader charges (12 atoms, 240 k-points): 59 s on 4 vCPUs (Intel Xeon)."]}}